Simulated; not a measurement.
{"film": "amorphous InGaZnO₄ of low density (5.24 g/cm³)", "defect": "an oxygen vacancy", "method": "Plane-wave PAW DFT in VASP 6.6.1, with the potentials In_d, Ga_d_GW, Zn, O and H, at 450 eV, in a periodic amorphous cell of about 72 metal atoms, made self-consistent at the one k-point (¼, ¼, ¼). Each run begins with a rough one in PBEsol, which in a charged cell gives a BRMIX warning, as it starts from neutral atoms. Every run is a single point at a structure that r²SCAN relaxed in our DFT code, in a cell that a learned potential had quenched. A defect's structure is a minimum from a search about one site. It needn't be the lowest there, nor its charge the stable one. The cell has one defect for about 100 O, and a uniform background cancels any charge. Its O are matched to the perfect film's by the least movement, which also names any vacant site, and a distance from the defect is from the nearest of that site and its H. The O K edge is the absorption of X-rays by one O's 1s electron, in the dipole approximation, as the mean of three polarisations. The cell is made self-consistent, without spin, with a whole 1s electron or half of one taken from that O and from the cell, in the meta-GGA r²SCAN or LAK. With that density held, the empty levels are found at four special k-points. A line's energy is its level, plus the cost in total energy of the whole hole in the same functional, plus one constant for each method, which puts crystalline ZnO's highest peak at 537.6 eV, the median of seven published spectra, which span 1.1 eV. Lines are Gaussians, 1 eV wide at half height, and there are no vibrations or excitations of a second electron. Everything is for 528 to 548 eV. The edge is where the cross-section first reaches 0.25 Mb, the mean energy is weighted by it, and a peak is a maximum that stands out by 3% of the highest. An initial-state shift is the depth of r²SCAN's 1s level with no hole, less the mean in the perfect cell. For that, the levels of the half of the atoms that lie furthest from the defect are aligned with the perfect cell's. The O is the hydroxyl's, or at a vacancy the one within 4 Å whose level the vacancy changes most, up or down. It's compared with the O at the same site of the perfect film. A film's spectrum would be the mean over all its O. In, Ga and Zn count as bonded to O within 2.65, 2.35 and 2.5 Å, and to H within 2.45, 2.2 and 2.25, and H to O within 1.3.", "film's_making": "The film is modelled by 8 cubic, periodic and stoichiometric cells of 168 atoms, with no surface and no hydrogen of their own. A learned potential cooled each from a melt, at 10 K/ps from 1,900 to 700 K, in a swollen box that it then released, which left it less dense, with wider voids. r²SCAN relaxed the cells to zero pressure, though a cube keeps a shear stress of about 1 GPa, and aged them: it put a vacancy (neutral, and +2) or a proton at each O, or a hydride beside each metal atom, relaxed, undid that and relaxed again, and kept any form that was over 0.04 eV lower with no O–O or metal–metal bond. A wider search can still find lower ones. A sputtered or ALD film isn't made so, and its structure may differ.", "known_errors": "At three sites in r²SCAN with a whole hole, a 3×3×3 mesh in place of the four k-points changed the cross-section by 1% on average, and moved the edge and peaks by at most 0.1 eV, though a faint peak can come or go. No larger cell was tried, and no second code has repeated a spectrum.", "lab_check": "Six measured peaks of crystalline β-Ga₂O₃, In₂O₃ and Mg(OH)₂ were compared with our nearest ones. On the scale that we had fixed beforehand, from the highest peaks of ZnO and MgO, r²SCAN's with a whole hole were 1.0 eV off on average, or 30% of the peaks' spacing, which misses our bar of 15%. That matched different peaks of MgO, so after seeing the spectra we set the scale here on ZnO alone. On it the miss is 0.5 eV (15%) with a whole hole in either functional, which is no fresh test. Half a hole does as well on the oxides, but gives no separate first peak in the hydroxide. The heights weren't checked, and we found no measured spectrum of a film like these or of a defect.", "series": "O K edges: oxygen vacancies in amorphous InGaZnO₄ of low density (5.24 g/cm³)", "cell": {"name": "cell 5, site 92", "atoms_with_no_defect": "In24 Ga24 Zn24 O96", "side_Å": 13.19, "film's_density_g/cm³": 5.24}, "charge": "0", "metals_about_the_vacant_site_in_the_perfect_film": "InGaZn2", "atoms_within_4_Å_of_the_defect_or_described_below,_by_their_numbers_in_this_cell,_xyz_in_Å": "the vacant site: 0.00 0.00 0.00; Ga 34: 0.95 -0.86 -0.74; In 3: 1.21 1.16 0.93; Zn 55: -1.27 -1.93 0.75; Zn 64: -0.56 1.47 -1.89; O 155: 0.16 -0.29 -2.51; O 148: 0.32 -2.52 -0.24; O 161: 0.47 2.77 -0.73; O 160: -2.54 -0.57 1.37; O 119: -2.30 1.71 -0.97; O 112: 2.71 -0.77 -1.36; O 159: -1.59 2.38 1.57; O 86: 1.64 -0.18 2.86; Zn 60: -3.16 1.40 0.94; O 115: 3.26 1.56 0.47; Zn 66: 0.11 -1.07 3.57; O 101: 1.04 2.47 2.60; O 117: -0.63 -2.69 2.54; In 15: -1.36 3.66 0.00; O 133: -0.98 0.70 3.80", "O": "atom 112", "is": "the most changed O within 4 Å", "neighbours_(and_how_many_O_each_metal_has)": "Ga at 1.86 Å (3 O), In at 2.12 Å (5 O), In at 2.19 Å (5 O)", "from_the_defect_Å": 3.13, "in_the_perfect_film": "Ga at 1.83 Å (4 O), In at 2.15 Å (5 O), In at 2.18 Å (5 O)", "moved_from_there_Å": 0.06, "initial-state_shift_in_r²SCAN_eV": 0.29, "of_which_the_change_from_the_perfect_film_eV": -0.24, "absorption_in_the_perfect_film": {"cross-section_in_Mb_at_every_0.5_eV_from_528_eV": {"r²SCAN, whole hole": "0.00 0.00 0.00 0.00 0.00 0.01 0.03 0.14 0.44 0.85 1.16 1.22 0.95 0.77 0.72 0.71 0.69 0.63 0.59 0.51 0.46 0.48 0.48 0.48 0.54 0.60 0.62 0.60 0.53 0.46 0.38 0.34 0.32 0.31 0.31 0.29 0.30 0.34 0.37 0.37 0.36", "r²SCAN, half a hole": "0.00 0.00 0.00 0.00 0.00 0.01 0.06 0.18 0.39 0.70 1.04 1.15 1.04 0.92 0.92 0.99 0.91 0.79 0.72 0.63 0.59 0.58 0.56 0.60 0.68 0.74 0.79 0.74 0.66 0.57 0.49 0.43 0.40 0.38 0.34 0.33 0.35 0.38 0.41 0.40 0.38", "LAK, whole hole": "0.00 0.00 0.00 0.00 0.00 0.01 0.04 0.18 0.52 0.93 1.17 1.13 0.91 0.79 0.71 0.65 0.64 0.61 0.58 0.49 0.43 0.45 0.45 0.45 0.51 0.57 0.59 0.59 0.55 0.47 0.38 0.33 0.31 0.31 0.30 0.29 0.31 0.34 0.35 0.35 0.34"}, "peaks_in_eV_(and_Mb)": {"r²SCAN, whole hole": "533.3 (1.25), 541.0 (0.62)", "r²SCAN, half a hole": "533.4 (1.16), 535.5 (1.00), 541.0 (0.79)", "LAK, whole hole": "533.2 (1.19), 541.3 (0.60)"}, "edge_eV": {"r²SCAN, whole hole": 531.72, "r²SCAN, half a hole": 531.69, "LAK, whole hole": 531.64}, "mean_energy_eV": {"r²SCAN, whole hole": 538.27, "r²SCAN, half a hole": 538.49, "LAK, whole hole": 538.2}}, "absorption_with_the_defect": {"cross-section_in_Mb_at_every_0.5_eV_from_528_eV": {"r²SCAN, whole hole": "0.00 0.00 0.00 0.00 0.00 0.03 0.16 0.44 0.67 0.80 0.82 0.84 0.85 0.74 0.62 0.63 0.64 0.61 0.58 0.58 0.58 0.54 0.54 0.54 0.57 0.62 0.67 0.64 0.55 0.46 0.39 0.35 0.31 0.30 0.27 0.25 0.25 0.26 0.29 0.33 0.35", "r²SCAN, half a hole": "0.00 0.00 0.00 0.00 0.02 0.08 0.24 0.44 0.64 0.82 0.94 1.00 0.90 0.74 0.74 0.78 0.73 0.69 0.73 0.75 0.68 0.66 0.66 0.67 0.72 0.78 0.82 0.78 0.69 0.60 0.51 0.42 0.38 0.34 0.31 0.30 0.29 0.31 0.35 0.37 0.37", "LAK, whole hole": "0.00 0.00 0.00 0.00 0.00 0.05 0.22 0.49 0.69 0.76 0.77 0.87 0.89 0.71 0.57 0.59 0.60 0.60 0.58 0.55 0.53 0.50 0.51 0.51 0.54 0.61 0.66 0.63 0.54 0.44 0.37 0.34 0.32 0.30 0.27 0.26 0.25 0.25 0.29 0.33 0.34"}, "peaks_in_eV_(and_Mb)": {"r²SCAN, whole hole": "533.8 (0.86), 535.8 (0.65), 541.1 (0.67)", "r²SCAN, half a hole": "533.4 (1.00), 535.4 (0.78), 537.3 (0.76), 541.0 (0.82)", "LAK, whole hole": "533.8 (0.91), 535.9 (0.60), 541.1 (0.66)"}, "edge_eV": {"r²SCAN, whole hole": 531.17, "r²SCAN, half a hole": 531.03, "LAK, whole hole": 531.06}, "mean_energy_eV": {"r²SCAN, whole hole": 538.18, "r²SCAN, half a hole": 538.32, "LAK, whole hole": 538.12}}, "change_from_the_perfect_film_eV": {"edge": {"r²SCAN, whole hole": -0.56, "r²SCAN, half a hole": -0.66, "LAK, whole hole": -0.58}, "mean energy": {"r²SCAN, whole hole": -0.08, "r²SCAN, half a hole": -0.17, "LAK, whole hole": -0.08}}, "run_times": ["r²SCAN ground state, with core levels and field gradients, in VASP, 2 runs (167 to 168 atoms): 764 to 1,688 s each on 16 vCPUs (AMD EPYC, Intel Xeon).", "r²SCAN single point with a core hole, and its absorption at that density, in VASP, 2 runs (167 to 168 atoms): 2,597 to 2,664 s each on 16 vCPUs (AMD EPYC, Intel Xeon).", "r²SCAN single point with half a core hole, and its absorption at that density, in VASP, 2 runs (167 to 168 atoms): 1,838 to 2,352 s each on 16 vCPUs (AMD EPYC).", "LAK single point with a core hole, and its absorption at that density, in VASP, 2 runs (167 to 168 atoms): 2,399 to 2,633 s each on 16 vCPUs (AMD EPYC).", "LAK ground state, with core levels and field gradients, in VASP, 2 runs (167 to 168 atoms): 665 to 965 s each on 16 vCPUs (AMD EPYC, Intel Xeon)."]}